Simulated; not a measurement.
{"formula": "PdCu2Au3In3", "space_group": "P-62m", "property": "plasma frequency and Fermi velocity", "method": {"name": "r²SCAN", "program": "The DFT code and BoltzTraP2 26.3.1", "known_error": "In our tests on 28 metals, its plasma frequencies missed the measured ones by 13% in the median and were mostly too high, most of all in the magnets Fe and FeSn, at 1.7 and 2.6 times the measured."}, "notes": ["BoltzTraP2 interpolated the bands from 726 irreducible k-points. The sums over the Fermi surface are at 300 K, without spin–orbit coupling. The plasma frequency is Drude's, unscreened. All electrons are taken to have one mean free path λ, which isn't calculated. Correlations that make electrons heavier are left out."], "values": {"plasma_frequency_eV": 6.51, "rms_fermi_velocity_1e5_m_per_s": 8.93, "resistivity_times_mean_free_path_1e-16_ohm_m2": 11.4, "lowest_plasma_frequency_eV": 6.41, "highest_plasma_frequency_eV": 6.7, "resistivity_times_mean_free_path_along_best_axis_1e-16_ohm_m2": 9.6, "resistivity_times_mean_free_path_along_worst_axis_1e-16_ohm_m2": 12.6}, "structure": {"cell": {"a": 7.622, "c": 3.09}, "sites": [["Pd", "1a", 0, 0, 0], ["Cu", "2d", "1/3", "2/3", 0.5], ["Au", "3f", 0.3909, 0, 0], ["In", "3g", 0.7076, 0, 0.5]], "relaxed_in": "r²SCAN", "starting_structure": "a calculated one from the Alexandria database"}, "ground_state": {"method": "r²SCAN", "program": "dft", "energy_above_hull_meV_per_atom": 106, "magnetic_order": "none"}, "notes_on_the_results": {"notes": ["The plasma frequency is 6.41 eV in the ab plane and 6.70 along c, with a root mean square of 6.51. On their own k-mesh, these sums have 0.35 states per eV and atom at the Fermi level.", "The resistivity times λ is 12.6 × 10⁻¹⁶ Ω m² in the ab plane and 9.60 along c, with a harmonic mean of 11.4."]}, "run_times": {"this_property": ["r²SCAN single point with band energies, 2 runs (9 atoms, 325 k-points): 23 s (bands at 56 k-points) and 41 s (bands at 132 k-points) on 4 vCPUs (AMD EPYC).", "r²SCAN single point with band energies, 5 runs (9 atoms, 325 k-points): from 20 s (bands at 320 k-points) to 41 s (bands at 304 k-points) on 16 vCPUs (AMD EPYC), summing to 2.1 min.", "BoltzTraP2, band interpolation and Boltzmann transport, 4 runs (9 atoms, 5 bands): from 9 s (132 irreducible k-points) to 17 s (726 irreducible k-points) on 4 vCPUs (AMD EPYC), summing to 48 s.", "Together these used 42 vCPU-minutes."]}}